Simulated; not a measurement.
{"formula": "NaMgF3", "space_group": "Pnma", "property": "relaxed structure and ground state", "method": {"name": "LAK", "program": "VASP 6.6.1", "in_general": "The crystal is relaxed with density functional theory in VASP, a plane-wave PAW code, using LAK, a meta-GGA functional, with spin. DFT starts from a learned potential's guess (PET-MAD or PET-OMat) where that lies near the starting structure, and from the starting structure too where the guess goes far. A few collinear magnetic orders are tried wherever a moment survives, and the relaxation keeps the starting symmetry unless such an order lowers it. All this is at 0 K, for perfectly ordered crystals, without zero-point energy, spin–orbit coupling, a Hubbard U or long-range dispersion forces. VASP gives the energies, forces and stresses, and our own optimiser moves the atoms and the cell, with the stress corrected for the finite cutoff."}, "values": {"volume_Å3_per_atom": 10.91, "density_g_per_cm3": 3.17, "formation_energy_eV_per_atom": -3.618, "band_gap_eV": 8.04, "least_direct_gap_eV": 8.05, "magnetic_order": "none"}, "structure": {"cell": {"a": 5.456, "b": 7.567, "c": 5.287}, "sites": [["Na", "4c", 0.0542, 0.25, 0.4851], ["Mg", "4a", 0, 0, 0], ["F", "4c", 0.4668, 0.25, 0.5996], ["F", "8d", 0.2041, 0.5522, 0.701]], "relaxed_in": "LAK", "starting_structure": "a measured one from the Crystallography Open Database", "before_relaxation": {"space_group": "Pnma", "cell": {"a": 5.489, "b": 7.669, "c": 5.362}, "sites": [["Na", "4c", 0.044, 0.25, 0.4906], ["Mg", "4a", 0, 0, 0], ["F", "4c", 0.4727, 0.25, 0.5863], ["F", "8d", 0.2041, 0.547, 0.703]]}}, "measured": ["Measured at 300 K: a = 5.489 Å, b = 7.669 Å and c = 5.362 Å (Mitchell et al., Physics and Chemistry of Minerals, 2007; COD 9010943). The relaxed volume is 3.3% smaller. In the measured cell, the relaxed fractional coordinates put every atom within 0.08 Å of its measured place."], "notes_on_the_results": {"notes": ["Relaxed NaMgF₃: space group Pnma, 20 atoms in the primitive cell, 10.91 Å³ per atom, 3.17 g/cm³", "Neighbours: Na has 8 F at 2.25 to 2.68 Å [1 more F at 3.13 Å]. Mg has 6 F at 1.97 Å [MgF₆ octahedron]. F1 has 2 Mg at 1.97 Å (147° apart) and 2 Na at 2.25 and 2.33 Å. F2 has 2 Mg at 1.97 Å (149° apart) and 3 Na (1 at 2.28, 1 at 2.50 and 1 at 2.68 Å). The shortest Na–Mg distance is 3.08 Å, Na–Na 3.69 Å and Mg–Mg 3.78 Å.", "Formation energy: −3.618 eV per atom, from bcc Na (space group Im-3m), hcp Mg (space group P6_3/mmc) and F₂ molecules.", "Magnetism: no moments survive from a start with parallel spins.", "Band gap (LAK): 8.04 eV, indirect, from a point near k = (0, 0.33, 0) to Γ. At their nearest, the two edges' k-points lie 0.28 Å⁻¹ apart. The least direct gap is 8.05 eV, at Γ. Here k is in the reciprocal axes of the conventional cell."]}, "run_times": {"this_calculation": ["The learned potential PET-MAD, first guess at the structure, which DFT may not use (20 atoms): 10 s on 4 vCPUs (AMD EPYC).", "VASP, LAK single point, 2 runs (20 atoms): 3.1 min (24 k-points, spin-polarised, light settings) and 4.8 min (96 k-points) on 4 vCPUs (Intel Xeon).", "The learned potential PET-OMat, finite-difference Hessian to precondition DFT's relaxation (20 atoms): 12 s on 4 vCPUs (AMD EPYC).", "VASP, LAK relaxation (20 atoms, 24 k-points, 3 steps): 3.4 min on 16 vCPUs (AMD EPYC).", "VASP, LAK single point with band energies (20 atoms, 54 k-points, bands at 91 k-points): 3.6 min on 16 vCPUs (AMD EPYC).", "Together these used 2.4 vCPU-hours."]}}